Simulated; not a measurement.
{"material": "amorphous Ge₅₀Se₅₀", "family": "infrared chalcogenide glasses", "design": {"base": "Se", "second": "Ge", "second_percent": 50, "third": null, "third_percent": 0, "fourth": null, "fourth_percent": 0}, "nominal_atomic_percent": {"Ge": 50.0, "Se": 50.0}, "method": "One cell of this glass, which learned potentials quenched from the melt and DFT then relaxed. One cell's values scatter about the glass's. The melts were cooled under a load, which was chosen to bring six trial glasses near their measured densities. So fast a quench leaves more disorder than a real glass has, and the composition may really crystallise or unmix. VASP then calculated the cells in r²SCAN+rVV10 at one k-point, without spin. A cell counts as relaxed if no force is over 0.15 eV/Å. A learned potential proposes how the ions follow a strain or a field, and directions in which it slides are pinned. That can leave one cell's modulus a fifth too high. The moduli are Voigt's averages, an upper bound. Neighbours are counted within 0.4 Å of the sum of their covalent radii but not across four-membered rings, and their means are over the atoms. The mean bond length averages each kind of bond's median. The formation energy is from the elements' crystals and molecules, whose runs had their own cutoff and k-meshes, with no correction. The electrons' responses are plain r²SCAN's. The spectrum is of independent electrons on a finer mesh, with the empty bands raised by HSE06's shift. Tauc's line is fitted where α is 100,000 to 400,000 per cm. The index is at 1550 nm, from that spectrum alone. The index leaves out the defects' absorption, below the Tauc gap or under 0.25 eV in r²SCAN. A nearly gapless cell's index can be a fifth from the others'.", "check_against_measurements": {"summary": "Against measurements on chalcogenide films and glasses, this method's mean error, and its root-mean-square error in a change, were: density 3% low and 4% (32 cases, and 1 with no value); Young's modulus 14% low and 20% (32 cases); index 7% high and 11% (18 cases); dielectric constant κ 4% high and 24% (8 cases, and 2 with no value); Tauc gap 22% low and 29% (27 cases). Over amorphous materials of all sorts, they were 1% high and 2% for 50 bond lengths, and 1% high and 13% for 53 coordination numbers. Between like materials the Tauc gap did no better than predicting no change. There were too few cases to judge dielectric constant κ. No formation energy or thermal conductivity was compared.", "properties": {"density": {"bar": "met", "least_change_taken_as_resolved": "10%"}, "Young's modulus": {"bar": "missed, with an error in a change of 20%, against a bar of 13% and 44% for predicting no change", "least_change_taken_as_resolved": "22%"}, "refractive index": {"bar": "missed, with an error in a change of 11%, against a bar of 3.5% and 22% for predicting no change", "least_change_taken_as_resolved": "13%"}, "mean bond length": {"bar": "missed, with an error in a change of 2.7% among films, against a bar of 2% and 22% for predicting no change", "least_change_taken_as_resolved": "4%"}, "mean coordination number": {"bar": "missed, with an error in a change of 13% (15% among films), against a bar of 10% and 69% for predicting no change", "least_change_taken_as_resolved": "17%"}}, "failed": {"Tauc gap, between like materials": "an error in a change of 29%, against a bar of 9% and 24% for predicting no change"}}, "atoms_in_the_cell": {"Ge": 50, "Se": 50}, "density_g_per_cm3": 4.782, "youngs_modulus_gpa": 35.489, "mean_coordination": 2.96, "mean_bond_length_angstrom": 2.464, "formation_energy_ev_per_atom": -0.12, "static_dielectric_constant": 18.406, "refractive_index": 3.618, "tauc_gap_ev": 0.816, "bulk_modulus_gpa": 26.006, "shear_modulus_gpa": 13.944, "electronic_dielectric_constant": 10.905, "hse06_gap_between_levels_at_gamma_ev": 0.774, "failures": [], "structure_from_the_learned_potential": {"cubic_cell_side_angstrom": 13.823, "positions_angstrom": {"Ge": [[12.688, 3.23, 12.186], [4.424, 2.598, 8.964], [0.884, 13.804, 8.729], [6.871, 11.845, 12.557], [2.753, 6.262, 4.917], [11.634, 12.353, 6.452], [11.138, 7.258, 11.575], [2.78, 11.134, 12.74], [8.1, 9.027, 10.505], [11.866, 2.852, 5.115], [7.295, 4.801, 7.493], [9.605, 3.309, 9.629], [5.742, 1.174, 10.44], [11.489, 10.008, 5.484], [0.849, 0.407, 4.391], [11.39, 11.663, 10.092], [3.936, 4.769, 3.302], [5.137, 11.914, 9.038], [5.96, 12.881, 2.129], [3.298, 13.154, 7.81], [4.827, 7.444, 5.558], [12.433, 7.967, 1.395], [4.897, 10.914, 11.286], [11.606, 1.326, 7.089], [13.525, 4.747, 5.315], [4.572, 5.007, 13.396], [13.451, 8.405, 5.442], [8.706, 6.657, 11.163], [10.259, 0.764, 12.928], [6.09, 10.334, 7.449], [8.813, 6.294, 1.544], [13.259, 10.692, 12.446], [13.305, 7.385, 8.462], [13.03, 5.669, 11.783], [13.05, 1.646, 10.216], [2.044, 9.967, 2.311], [11.419, 13.414, 3.189], [2.158, 7.797, 12.758], [8.44, 9.962, 8.132], [9.138, 1.504, 5.602], [2.567, 1.776, 12.242], [0.303, 0.474, 0.618], [3.412, 0.85, 3.827], [4.366, 2.426, 0.256], [5.176, 11.055, 5.299], [6.746, 5.838, 5.208], [7.786, 0.349, 13.128], [6.969, 5.783, 12.977], [1.141, 7.613, 3.549], [8.397, 9.392, 4.252]], "Se": [[6.985, 13.411, 9.246], [9.747, 3.485, 4.295], [1.37, 9.472, 11.248], [5.957, 3.831, 4.26], [5.051, 8.224, 7.786], [10.881, 0.394, 10.593], [4.951, 9.148, 3.861], [10.625, 9.989, 3.247], [7.645, 7.865, 0.218], [1.049, 8.746, 7.36], [4.39, 6.326, 1.575], [8.937, 10.857, 11.832], [11.562, 8.573, 9.553], [3.611, 13.152, 1.846], [11.736, 13.276, 0.511], [2.303, 2.872, 10.048], [0.797, 0.048, 12.049], [7.375, 0.898, 1.587], [12.18, 6.481, 6.408], [8.674, 6.8, 3.935], [5.805, 8.688, 10.959], [1.807, 4.695, 6.452], [9.664, 12.011, 8.179], [0.585, 5.837, 9.828], [5.189, 4.861, 8.664], [0.341, 1.29, 6.685], [3.385, 6.153, 11.625], [11.431, 9.04, 13.18], [3.503, 9.149, 0.386], [0.122, 10.773, 0.979], [4.22, 1.406, 6.933], [12.929, 1.745, 3.219], [8.006, 2.493, 7.659], [13.27, 11.793, 8.258], [4.211, 13.798, 11.717], [2.825, 2.894, 2.278], [11.044, 5.892, 1.006], [9.571, 8.63, 6.478], [6.62, 12.722, 4.417], [6.695, 10.96, 0.999], [11.845, 3.392, 8.521], [0.401, 6.517, 13.781], [2.967, 11.875, 5.762], [0.319, 2.97, 0.156], [7.177, 2.342, 11.89], [9.121, 5.78, 8.819], [10.484, 3.111, 13.134], [7.766, 4.297, 0.901], [13.501, 12.164, 4.029], [0.038, 5.507, 3.094]]}}, "structure_relaxed_by_dft": {"cubic_cell_side_angstrom": 13.807, "positions_angstrom": {"Ge": [[12.644, 3.235, 12.184], [4.351, 2.611, 8.907], [0.911, 13.795, 8.745], [6.808, 11.918, 12.391], [2.874, 6.328, 4.925], [11.592, 12.371, 6.457], [11.156, 7.274, 11.591], [2.767, 11.167, 12.743], [8.075, 9.047, 10.437], [11.366, 3.086, 5.088], [7.296, 4.743, 7.495], [9.539, 3.223, 9.607], [5.668, 1.207, 10.366], [11.575, 9.997, 5.489], [0.741, 0.496, 4.387], [11.371, 11.718, 10.108], [3.958, 4.757, 3.324], [5.076, 11.903, 8.921], [5.832, 12.879, 2.032], [3.219, 13.096, 7.667], [4.992, 7.47, 5.412], [12.5, 7.943, 1.473], [4.845, 10.882, 11.184], [11.517, 1.293, 7.122], [0.018, 4.466, 5.638], [4.595, 5.082, 13.406], [13.546, 8.4, 5.472], [8.73, 6.716, 11.141], [10.207, 0.791, 12.867], [6.169, 10.366, 7.347], [8.893, 6.23, 1.62], [13.166, 10.743, 12.478], [13.332, 7.406, 8.474], [13.02, 5.664, 11.783], [13.033, 1.772, 10.166], [1.98, 9.893, 2.356], [11.337, 13.542, 3.394], [2.107, 7.824, 12.752], [8.475, 9.957, 8.08], [9.189, 1.075, 5.472], [2.509, 1.782, 12.217], [0.183, 0.486, 0.677], [3.323, 0.762, 3.85], [4.32, 2.45, 0.247], [5.293, 11.045, 5.166], [6.808, 5.749, 5.198], [7.737, 0.406, 13.02], [7.001, 5.925, 12.958], [1.157, 7.543, 3.555], [8.527, 9.122, 4.35]], "Se": [[6.949, 13.399, 9.254], [9.336, 2.668, 3.74], [1.31, 9.506, 11.25], [5.964, 3.769, 4.214], [5.173, 8.225, 7.655], [10.882, 0.448, 10.528], [5.163, 9.145, 3.707], [10.651, 9.872, 3.262], [7.775, 7.896, 0.382], [1.111, 8.795, 7.437], [4.384, 6.352, 1.619], [8.893, 10.841, 11.801], [11.614, 8.609, 9.611], [3.479, 13.099, 1.808], [11.573, 13.301, 0.556], [2.266, 2.951, 10.029], [0.745, 0.05, 12.103], [7.159, 0.954, 1.459], [12.36, 6.463, 6.443], [8.906, 6.5, 4.066], [5.791, 8.675, 10.977], [2.196, 4.959, 6.692], [9.644, 12.03, 8.178], [0.631, 5.873, 9.858], [5.231, 4.843, 8.724], [0.285, 1.343, 6.706], [3.374, 6.198, 11.625], [11.416, 9.013, 13.248], [3.468, 9.135, 0.401], [0.13, 10.851, 1.019], [4.211, 1.415, 6.871], [12.74, 1.824, 3.344], [8.06, 2.472, 7.517], [13.243, 11.792, 8.279], [4.103, 13.794, 11.607], [2.83, 2.91, 2.294], [11.133, 5.84, 1.102], [9.72, 8.539, 6.583], [6.686, 12.743, 4.269], [6.514, 10.993, 0.834], [11.796, 3.456, 8.569], [0.424, 6.481, 13.794], [3.07, 11.834, 5.559], [0.208, 2.987, 0.253], [7.086, 2.411, 11.813], [9.111, 5.755, 8.86], [10.398, 3.143, 13.031], [7.742, 4.343, 0.855], [13.444, 12.194, 4.086], [0.072, 5.402, 3.36]]}}, "run_times": ["melt and quench on a learned NEP in LAMMPS, and an anneal on PET-MAD-S 1.6, 6 runs (100 atoms): 1,397 to 1,467 s each on 4 vCPUs (AMD EPYC).", "r²SCAN+rVV10 relaxation in VASP, 6 runs (100 atoms): 383 to 1,181 s each on 16 vCPUs (AMD EPYC, Intel Xeon).", "r²SCAN response to a field in VASP, 4 runs (100 atoms): 1,326 to 2,323 s each on 16 vCPUs (AMD EPYC, Intel Xeon).", "r²SCAN+rVV10 force constants in VASP, 4 runs (100 atoms): 348 to 622 s each on 16 vCPUs (AMD EPYC, Intel Xeon).", "r²SCAN+rVV10 elastic constants in VASP, 6 runs (100 atoms): 581 to 1,309 s each on 16 vCPUs (Intel Xeon).", "HSE06 levels in VASP, 4 runs (100 atoms): 147 to 205 s each on 16 vCPUs (AMD EPYC, Intel Xeon).", "r²SCAN optical spectrum in VASP, 4 runs (100 atoms): 354 to 462 s each on 16 vCPUs (AMD EPYC, Intel Xeon)."]}